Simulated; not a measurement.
{"formula": "Sm2Ta2O7Cl2", "space_group": "C2/m", "property": "infrared spectrum", "method": {"name": "r²SCAN, from the harmonic vibrations at Γ and the Born charges", "program": "our DFT code", "known_error": "In our tests of r²SCAN on 200 measured infrared and Raman lines of 41 crystals, half of the frequencies were within 1.6% and nine in ten within 7%, soft ones worst, but no intensity was compared with a measurement; none of those tests used our PAW files with 4f in the core."}, "notes": ["By symmetry, the optical modes are 12Ag + 6Bg, seen in Raman spectra alone; and 6Au + 12Bu, seen in infrared spectra alone.", "Only a few kinds of bond are examined in naming a mode's motion, so it may also stretch others.", "The lines are at their harmonic, transverse frequencies. Stability away from Γ wasn't calculated. Intensities are areas, averaged over directions and for a mole of the formula as it's written. A relative one has the largest as 100, and is null where symmetry forbids the line. Brackets give the direction of the field that is absorbed. Only the main shares of the kinetic energy are given.", "The values leave out spin–orbit coupling.", "The remaining notes are on the crystal's structure and ground state.", "Sm is calculated as trivalent, with its 4f electrons held in the core, so their moment and levels are left out. Its PAW file is pslibrary's, regenerated with an added f projector that was set by agreement with VASP.", "Sm's empty 4f level may really lie below the conduction band, and narrow the gap.", "The gap in r²SCAN is usually too narrow, unless a real 4f level lies inside it.", "The ground state's values with spin–orbit coupling are our DFT code's without it, plus the changes that VASP finds in r²SCAN, since our DFT code can't add it with our PAW files that hold 4f electrons in the core."], "caution": "Some of these results are doubtful; see the notes after them.", "structure": {"cell": {"a": 15.309, "b": 3.902, "c": 6.87, "beta": 113.84}, "sites": [["Sm", "4i", 0.3071, 0, 0.3369], ["Ta", "4i", 0.0348, 0, 0.2994], ["O", "2a", 0, 0, 0], ["O", "4i", 0.0819, 0, 0.6547], ["O", "4i", 0.1761, 0, 0.4333], ["O", "4i", 0.4532, 0, 0.6592], ["Cl", "4i", 0.3211, 0, 0.9342]], "relaxed_in": "r²SCAN", "starting_structure": "a calculated one from the Materials Project"}, "values": {"infrared_active_lines": 18, "strongest_line_cm-1": 220, "its_intensity_km_per_mol": 2752, "total_intensity_km_per_mol": 15995, "highest_polar_longitudinal_frequency_cm-1": 916, "lines": [{"frequency_cm-1": 68, "symmetry": "Bg", "relative_intensity": null, "raman_active": true, "kinetic_energy": "Ta 89%"}, {"frequency_cm-1": 98, "symmetry": "Bu (⊥ b)", "relative_intensity": 0, "raman_active": false, "kinetic_energy": "Ta 47%, Sm 45%"}, {"frequency_cm-1": 100, "symmetry": "Au (∥ b)", "relative_intensity": 6, "raman_active": false, "kinetic_energy": "Ta 52%, Sm 37%"}, {"frequency_cm-1": 113, "symmetry": "Bg", "relative_intensity": null, "raman_active": true, "kinetic_energy": "Sm 86%"}, {"frequency_cm-1": 115, "symmetry": "Ag", "relative_intensity": null, "raman_active": true, "kinetic_energy": "Sm 73%, Ta 24%"}, {"frequency_cm-1": 128, "symmetry": "Ag", "relative_intensity": null, "raman_active": true, "kinetic_energy": "Sm 61%, Ta 22%"}, {"frequency_cm-1": 162, "symmetry": "Bu (⊥ b)", "relative_intensity": 1, "raman_active": false, "kinetic_energy": "Cl 74%"}, {"frequency_cm-1": 165, "symmetry": "Au (∥ b)", "relative_intensity": 24, "raman_active": false, "kinetic_energy": "Cl 70%, Sm 24%"}, {"frequency_cm-1": 183, "symmetry": "Bu (⊥ b)", "relative_intensity": 22, "raman_active": false, "kinetic_energy": "Sm 43%, Ta 22%, O 19%"}, {"frequency_cm-1": 183, "symmetry": "Ag", "relative_intensity": null, "raman_active": true, "kinetic_energy": "Ta 39%, Sm 34%"}, {"frequency_cm-1": 200, "symmetry": "Bg", "relative_intensity": null, "raman_active": true, "kinetic_energy": "Cl 95%"}, {"frequency_cm-1": 206, "symmetry": "Bu (⊥ b)", "relative_intensity": 29, "raman_active": false, "kinetic_energy": "Cl 58%, Sm 28%"}, {"frequency_cm-1": 207, "symmetry": "Ag", "relative_intensity": null, "raman_active": true, "kinetic_energy": "Cl 83%"}, {"frequency_cm-1": 220, "symmetry": "Au (∥ b)", "relative_intensity": 100, "raman_active": false, "kinetic_energy": "O 82%"}, {"frequency_cm-1": 226, "symmetry": "Bu (⊥ b)", "relative_intensity": 26, "raman_active": false, "kinetic_energy": "O 81%"}, {"frequency_cm-1": 227, "symmetry": "Ag", "relative_intensity": null, "raman_active": true, "kinetic_energy": "Cl 88%"}, {"frequency_cm-1": 240, "symmetry": "Ag", "relative_intensity": null, "raman_active": true, "kinetic_energy": "Ta 74%, O 15%"}, {"frequency_cm-1": 252, "symmetry": "Bu (⊥ b)", "relative_intensity": 4, "raman_active": false, "kinetic_energy": "O 91%"}, {"frequency_cm-1": 286, "symmetry": "Au (∥ b)", "relative_intensity": 22, "raman_active": false, "kinetic_energy": "O 99%"}, {"frequency_cm-1": 290, "symmetry": "Bg", "relative_intensity": null, "raman_active": true, "kinetic_energy": "O 100%"}, {"frequency_cm-1": 308, "symmetry": "Ag", "relative_intensity": null, "raman_active": true, "kinetic_energy": "O 90%"}, {"frequency_cm-1": 323, "symmetry": "Ag", "relative_intensity": null, "raman_active": true, "kinetic_energy": "O 79%, Ta 17%"}, {"frequency_cm-1": 340, "symmetry": "Bu (⊥ b)", "relative_intensity": 13, "raman_active": false, "kinetic_energy": "O 97%"}, {"frequency_cm-1": 341, "symmetry": "Au (∥ b)", "relative_intensity": 4, "raman_active": false, "kinetic_energy": "O 99%"}, {"frequency_cm-1": 363, "symmetry": "Bg", "relative_intensity": null, "raman_active": true, "kinetic_energy": "O 99%"}, {"frequency_cm-1": 379, "symmetry": "Ag", "relative_intensity": null, "raman_active": true, "kinetic_energy": "O 95%"}, {"frequency_cm-1": 383, "symmetry": "Bu (⊥ b)", "relative_intensity": 30, "raman_active": false, "kinetic_energy": "O 83%"}, {"frequency_cm-1": 415, "symmetry": "Bu (⊥ b)", "relative_intensity": 51, "raman_active": false, "kinetic_energy": "O 92%"}, {"frequency_cm-1": 471, "symmetry": "Ag", "relative_intensity": null, "raman_active": true, "kinetic_energy": "O 95%", "motion": "stretches Ta–O"}, {"frequency_cm-1": 498, "symmetry": "Bu (⊥ b)", "relative_intensity": 90, "raman_active": false, "kinetic_energy": "O 92%", "motion": "stretches Ta–O"}, {"frequency_cm-1": 577, "symmetry": "Bg", "relative_intensity": null, "raman_active": true, "kinetic_energy": "O 99%", "motion": "stretches Ta–O"}, {"frequency_cm-1": 594, "symmetry": "Au (∥ b)", "relative_intensity": 77, "raman_active": false, "kinetic_energy": "O 99%", "motion": "stretches Ta–O"}, {"frequency_cm-1": 640, "symmetry": "Ag", "relative_intensity": null, "raman_active": true, "kinetic_energy": "O 97%", "motion": "stretches Ta–O"}, {"frequency_cm-1": 643, "symmetry": "Bu (⊥ b)", "relative_intensity": 47, "raman_active": false, "kinetic_energy": "O 98%", "motion": "stretches Ta–O"}, {"frequency_cm-1": 694, "symmetry": "Ag", "relative_intensity": null, "raman_active": true, "kinetic_energy": "O 98%", "motion": "stretches Ta–O"}, {"frequency_cm-1": 863, "symmetry": "Bu (⊥ b)", "relative_intensity": 34, "raman_active": false, "kinetic_energy": "O 99%", "motion": "stretches Ta–O"}]}, "ground_state": {"method": "r²SCAN", "program": "our DFT code", "energy_above_hull_meV_per_atom": 0, "magnetic_order_without_4f_moments": "none"}, "notes_on_the_results": {"notes": ["The second strongest line, at 498 cm⁻¹, is 90% as strong as the strongest, so a small error could make them change places.", "The Born charges, as means over directions and each element's atoms, are 4.00 for Sm, 7.01 for Ta, −2.80 for O and −1.22 for Cl. A line's dipole needn't follow from the mean Born charges, since their principal values run from −6.72 to −1.04 for O and from −1.57 to −0.88 for Cl."]}, "run_times": {"this_property": ["Our DFT code, r²SCAN DFPT Γ-point phonons, permittivity and Born charges with their ground state (13 atoms, 48 k-points, 96-point k-mesh for the field's response in a reduced basis, 720-point k-mesh for the sum of the electric susceptibility): 3.2 min on 16 vCPUs (AMD EPYC)."]}}